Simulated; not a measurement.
{"formula": "TlCuMnCl5", "space_group": "C2/c", "property": "effective masses", "method": {"name": "r²SCAN+U+rVV10 without spin–orbit coupling or phonons, as the bare bands' conductivity masses, averaged over each edge's carriers at 300 K", "program": "The DFT code and BoltzTraP2 26.3.1", "known_error": "Our tests don't cover masses that fail their checks, or that are from a gap under 0.1 eV."}, "notes": ["These masses can depend strongly on the U, and with the same U two codes differed by a quarter in one of our tests. Real carriers in such a crystal may hop as small polarons, which are left out.", "The remaining notes are on the crystal's structure and ground state.", "r²SCAN binds monovalent Cu in halides too weakly against divalent Cu and the metal, by 0.3 to 0.5 eV for each Cu atom in our tests against measurement. So it makes the real CuCl, CuBr and CuI unstable, and halides with less Cu too stable.", "r²SCAN+U+rVV10 can choose the wrong magnetic order, or give one to a crystal that really has none."], "caution": "Some of these results are doubtful; see the notes after them.", "values": {"electron_mass_mₑ": null, "hole_mass_mₑ": null}, "structure": {"cell": {"a": 7.861, "b": 11.847, "c": 9.138, "beta": 110.49}, "sites": [["Tl", "4e", 0, 0.3344, 0.25], ["Cu", "4e", 0, 0.6758, 0.25], ["Mn", "4a", 0, 0, 0], ["Cl", "4e", 0, 0.0696, 0.25], ["Cl", "8f", 0.0793, 0.2042, 0.5932], ["Cl", "8f", 0.1697, 0.4425, 0.9383]], "relaxed_in": "r²SCAN+U+rVV10 (U = 1.7 eV on Mn)", "starting_structure": "a calculated one from the Alexandria database"}, "ground_state": {"method": "r²SCAN+U+rVV10", "program": "dft", "energy_above_hull_meV_per_atom": 63, "magnetic_order": "ferrimagnetic"}, "notes_on_the_results": {"notes": ["Carrier masses, by BoltzTraP2 on the DFT code's bands in r²SCAN+U+rVV10 without spin–orbit coupling, whose gap is 0.09 eV. They are averaged over the carriers in all of a band edge's valleys at 300 K, with one relaxation time. Below, k is in the reciprocal axes of the conventional cell. The figures in these notes are only a guide, and aren't given as values.", "Electrons, whose edge lies at a point near k = (0.05, 1, −0.37): 1.09 mₑ at 6° from the normal to the bc plane, 1.81 along b and 3.71 at 6° from c, with a harmonic mean of 1.73. Their density-of-states mass, that of one band with both spins which would hold as many carriers as all their valleys do, is 1.99 mₑ. At the edge's own wavevector, the next band of its spin lies 0.25 eV higher. Among the states within 0.1 eV of the edge, that vertical distance falls to zero. The other spin's edge lies about 3.55 eV higher.", "Holes, whose edge lies at a point near k = (0.45, 0.11, −0.04): 0.46 mₑ at 6° from [101], 0.90 at 3° from [10−1] and 6.41 along b, with a harmonic mean of 0.87. Their density-of-states mass, that of one band with both spins which would hold as many carriers as all their valleys do, is 1.51 mₑ. At the edge's own wavevector, the next band of its spin lies 0.46 eV lower. Among the states within 0.1 eV of the edge, that vertical distance falls to about 0.23 eV. The other spin's edge lies about 0.31 eV lower.", "With a gap under 0.1 eV the masses are unsure, since a slight error in the levels could close it, or change a light mass greatly.", "The remaining notes are on the crystal's structure and ground state.", "The crystal has moments on Cu, which has no U, and in our tests on such compounds so narrow a gap in r²SCAN+U+rVV10 was typically a seventh of HSE06's."]}, "run_times": {"this_property": ["r²SCAN+U+rVV10 single point with band energies, 7 runs (16 atoms, 96 k-points, spin-polarised): from 12 s (bands at 12 k-points) to 92 s (bands at 293 k-points) on 16 vCPUs, summing to 6.3 min.", "BoltzTraP2, band interpolation and Boltzmann transport (16 atoms, 7 bands, 587 irreducible k-points): 33 s on 4 vCPUs (AMD EPYC).", "Together these used 1.7 vCPU-hours."]}}